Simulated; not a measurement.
{"formula": "Bi12GeO20", "space_group": "I23", "property": "the gap and the moments in a hybrid functional", "method": {"name": "a hybrid functional, starting from the crystal as relaxed in r²SCAN", "program": "dft", "settings": {"hybrid": "PBE0"}, "run_in": "PBE0", "as_run": ["The DFT code calculated the crystal as relaxed in r²SCAN, with no atom moved, in PBE0, which has 25% exact exchange at every range, with the rest of exchange and correlation from PBE."], "in_general": "Bands and any moments are made self-consistent in the hybrid from the ground state's magnetic order, with atoms held and without spin–orbit coupling. The less a crystal screens, the more exact exchange it needs. In our tests against 125 nonmagnetic solids' measured gaps, HSE06 was mostly nearer where PBE0 gave under 5 eV, which averaged 0.5 too wide. PBE0 was nearer above. Beyond 6.5 eV both fell short. The DFT code gives the levels and the moments, and our own scripts find the band edges among them.", "caveats": ["Spin–orbit coupling, which is left out, may narrow this gap. In our tests on 266 insulators with bismuth, pooled over methods from PBE and r²SCAN to hybrids and G₀W₀, it took 0.45 eV off the gap in the median, and up to 1.7."]}, "notes": ["The DFT code calculated the crystal as relaxed in r²SCAN, with no atom moved, in PBE0, which has 25% exact exchange at every range, with the rest of exchange and correlation from PBE."], "values": {"band_gap_by_PBE0_in_eV": 4.32}, "structure": {"cell": {"a": 10.191}, "sites": [["Bi", "24f", 0.0165, 0.1762, 0.6813], ["Ge", "2a", 0, 0, 0], ["O", "8c", 0.1003, 0.1003, 0.1003], ["O", "8c", 0.3049, 0.3049, 0.3049], ["O", "24f", 0.0127, 0.3663, 0.2515]], "relaxed_in": "r²SCAN", "starting_structure": "a measured one from the Crystallography Open Database"}, "notes_on_the_results": {"notes": ["Band gap (PBE0): 4.32 eV, indirect, from Γ to H. The least direct gap is 4.67 eV, at a point near k = (0.6, 0, 0). Spin–orbit coupling, which is left out, may narrow this gap. In our tests on 266 insulators with bismuth, pooled over methods from PBE and r²SCAN to hybrids and G₀W₀, it took 0.45 eV off the gap in the median, and up to 1.7. r²SCAN's own gap is 2.94 eV, and its least direct gap is 3.28 eV. Here k is in the reciprocal axes of the conventional cell."]}, "run_times": {"this_calculation": ["PBE0 single point with band energies (33 atoms, 3×3×3 k-mesh, bands at 4 k-points): 6.8 min on 16 vCPUs (Intel Xeon)."]}}